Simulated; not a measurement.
{"formula": "CaAuScSe3", "space_group": "P2_1/m", "property": "Seebeck coefficient against doping and temperature", "of": {"carriers": "holes"}, "method": {"name": "Boltzmann equation at a constant relaxation time, on HSE06's bands with spin–orbit coupling, as our own script fitted them to its levels and r²SCAN's", "program": "The DFT code and BoltzTraP2 26.3.1", "known_error": "In our tests on five undoped semimetals at 300 K, it had the wrong sign in two, and missed the measured coefficients by 8 to 79 μV/K, while it gave another, Fe₂VAl, a false gap of about 1 eV. In later tests with the DFT code on ScAs and WSi₂, whose bands overlap by over 1 eV, it had the right signs, and missed their small coefficients by up to 7 μV/K. In our tests on 16 doped crystals with gaps under 1 eV in r²SCAN, it missed 66 measured coefficients by 20 μV/K in the median, and nine in ten by under 70. Our checks add no k-points between the lines that a note describes, so a value can occasionally be off by several times what they show, above all where many bands cross near an edge, as in a supercell."}, "notes": ["The undoped values hang on the gap, and the coefficient above all on the assumption that electrons and holes have the same relaxation time.", "Each mass is that of one parabolic band with as many holes and the same conductivity or Seebeck coefficient. Those are of the holes alone, and count the undoped crystal's own among them. The Seebeck mass is null where no such band was found.", "While one sign of carrier conducts, the coefficient depends on how the relaxation time changes with energy, and not on its length. The second set of values has scattering in proportion to the density of states, which in doped crystals missed measurements by more, nearly always falling short, and sometimes had the wrong sign.", "The highest power factor is sought among the dopings of 10¹⁷ to 10²¹ per cm³ that give the coefficient the carriers' own sign, and leave the Fermi level within 0.5 eV of the gap.", "Doping only moves the Fermi level in the static crystal's bands, which is crude at 10²¹ per cm³. Phonon drag and polarons are left out, and whether the crystal can be so doped or so heated isn't calculated."], "caution": "Some of these results are doubtful; see the notes after them.", "values": {"net_doping_per_cm3": [1e+18, 1e+19, 1e+20, 1e+21], "seebeck_coefficient_microvolt_per_K": {"300 K": [368, 231, 80, null], "600 K": [30, 213, 134, 4], "900 K": [8, 74, 158, 17]}, "seebeck_coefficient_with_scattering_by_density_of_states_microvolt_per_K": {"300 K": [258, 168, 55, null], "600 K": [-72, 102, 98, -41], "900 K": [-45, -2, 111, -34]}, "seebeck_coefficient_by_axis_microvolt_per_K": {"best conducting": {"300 K": [380, 231, 79, null], "600 K": [101, 239, 132, 2], "900 K": [84, 137, 159, 15]}, "second": {"300 K": [337, 242, 90, null], "600 K": [-109, 148, 146, -1], "900 K": [-120, -51, 158, 8]}, "third": {"300 K": [288, 178, 27, null], "600 K": [-102, 75, 76, 109], "900 K": [-113, -70, 99, 143]}}, "conductivity_over_relaxation_time_1e18_per_ohm_m_s": {"300 K": [0.096, 0.85, 7.1, null], "600 K": [0.63, 0.94, 6.4, 29], "900 K": [1.9, 2.0, 6.0, 27]}, "conductivity_over_relaxation_time_by_axis_1e18_per_ohm_m_s": {"best conducting": {"300 K": [0.22, 2.0, 17, null], "600 K": [1.3, 2.1, 15, 61], "900 K": [3.6, 4.0, 14, 58]}, "second": {"300 K": [0.052, 0.46, 4.3, null], "600 K": [0.55, 0.62, 4.1, 23], "900 K": [1.9, 1.8, 4.0, 21]}, "third": {"300 K": [0.014, 0.11, 0.44, null], "600 K": [0.09, 0.094, 0.36, 2.0], "900 K": [0.23, 0.21, 0.32, 2.3]}}, "undoped_seebeck_coefficient_microvolt_per_K": {"300 K": -23, "600 K": -5, "900 K": 0}, "undoped_seebeck_coefficient_with_scattering_by_density_of_states_microvolt_per_K": {"300 K": -186, "600 K": -93, "900 K": -50}, "undoped_seebeck_coefficient_by_axis_microvolt_per_K": {"best conducting": {"300 K": 53, "600 K": 68, "900 K": 77}, "second": {"300 K": -193, "600 K": -141, "900 K": -127}, "third": {"300 K": -126, "600 K": -124, "900 K": -117}}, "undoped_conductivity_over_relaxation_time_1e18_per_ohm_m_s": {"300 K": 0.041, "600 K": 0.63, "900 K": 1.9}, "undoped_conductivity_over_relaxation_time_by_axis_1e18_per_ohm_m_s": {"best conducting": {"300 K": 0.083, "600 K": 1.2, "900 K": 3.6}, "second": {"300 K": 0.033, "600 K": 0.58, "900 K": 1.9}, "third": {"300 K": 0.008, "600 K": 0.094, "900 K": 0.23}}, "undoped_carriers_of_each_sign_per_cm3": {"300 K": 2.1e+17, "600 K": 3.9e+18, "900 K": 1.4e+19}, "fermi_level_below_the_valence_band_top_eV": {"300 K": [-0.06, 0.0, 0.11, null], "600 K": [-0.11, -0.05, 0.09, 0.5], "900 K": [-0.12, -0.09, 0.06, 0.48]}, "conductivity_mass_in_electron_masses": {"300 K": [0.32, 0.33, 0.4, null], "600 K": [0.39, 0.39, 0.44, 0.98], "900 K": [0.45, 0.45, 0.49, 1.0]}, "seebeck_mass_in_electron_masses": {"300 K": [0.57, 0.58, 0.6, null], "600 K": [0.58, 0.58, 0.56, null], "900 K": [0.55, 0.55, 0.53, 0.19]}, "highest_power_factor_over_relaxation_time_1e10_W_per_m_K2_s": {"300 K": 5.7, "600 K": 12, "900 K": 15}, "doping_at_that_power_factor_per_cm3": {"300 K": 4e+19, "600 K": 7e+19, "900 K": 1e+20}, "seebeck_coefficient_at_that_power_factor_microvolt_per_K": {"300 K": 137, "600 K": 155, "900 K": 143}, "gap_of_these_bands_eV": 0.18}, "structure": {"cell": {"a": 7.715, "b": 3.94, "c": 9.341, "beta": 105.38}, "sites": [["Ca", "2e", 0.2281, 0.25, 0.2703], ["Au", "2e", 0.1217, 0.25, 0.5788], ["Sc", "2e", 0.681, 0.25, 0.1708], ["Se", "2e", 0.0761, 0.25, 0.8459], ["Se", "2e", 0.5756, 0.25, 0.8668], ["Se", "2e", 0.6777, 0.25, 0.4679]], "relaxed_in": "r²SCAN", "starting_structure": "a calculated one from the Open Quantum Materials Database"}, "ground_state": {"method": "r²SCAN", "program": "dft", "energy_above_hull_meV_per_atom": 84, "magnetic_order": "none"}, "notes_on_the_results": {"notes": ["The bands are r²SCAN's, corrected by a fit to HSE06's own levels at 50 k-points. Near the edges the fit misses a point that is left out of it by about 15 meV, on average.", "The bands have a gap of 0.18 eV, against a gap of 0.02 eV in r²SCAN with spin–orbit coupling.", "Within 0.3 eV of their top, the valence bands have maxima at Γ (one valley).", "The sums count the calculated bands' states within 1.2 eV of the band edges, with BoltzTraP2's limit on the Fermi function's argument (fd._FD_XMAX) set to 60. For the second set, our script finds the mean squared velocity at each energy in bins of 0.005 meV, on up to eight randomly shifted k-meshes.", "BoltzTraP2 interpolated the bands from 951 k-points that symmetry leaves distinct, and misses further points near the edges by about 1 meV. The crystal's lattice planes lie up to 9.0 Å apart, so each k-point near a band edge was put on a line of 16 across the zone, at right angles to those planes. As a check, the sums were repeated with lines of half as many, and with a Fourier series that is smoother from one line to the next, and on a coarser mesh of the interpolated bands, each time with other random shifts. That changes the given tables of Seebeck coefficients and conductivities by 1% or less, with a coefficient's size taken as at least 86 μV/K and at most 500.", "If the real crystal has a gap, even HSE06 may leave it too narrow or closed, since the structure was relaxed without one, which can move the bonds that set it.", "The undoped crystal's own electrons and holes change the coefficient by 10 μV/K or more up to 10¹⁸ per cm³ at 300 K, up to 10¹⁹ at 600 K and up to 10²⁰ at 900 K, and the second set's often at heavier doping and lower temperature too. Those values hang on the gap, and on giving electrons and holes the same relaxation time.", "A null Seebeck coefficient at one doping is where the Fermi level would lie over 0.5 eV beyond the gap, which wasn't calculated.", "The values without an axis are for grains of all orientations side by side. In so low a symmetry the axes are the conductivity's principal ones, which are found anew at each doping and temperature. It can conduct under 5% as well along the third as it does at best, so the coefficient there is of little use, and a few carriers of the other sign can set it.", "The remaining notes are on the crystal's structure and ground state.", "The ground state's bands, in r²SCAN, touch or overlap only slightly, and that functional can close a real gap."]}, "run_times": {"this_property": ["r²SCAN+SOC single point with band energies, 8 runs (12 atoms, 192 k-points): from 30 s (bands at 8 k-points) to 3.8 min (bands at 87 k-points) on 16 vCPUs, summing to 14 min.", "Gaussian-process model of a hybrid's correction to the bands, 4 runs: 1 to 2 s each on 4 vCPUs (Intel Xeon), summing to 5 s.", "HSE06+SOC single point with band energies, 4 runs (12 atoms, 18 k-points, light settings): from 76 s (bands at 12 k-points) to 5.4 min (bands at 9 k-points) on 32 vCPUs (Intel Xeon), summing to 11 min.", "r²SCAN+SOC single point with band energies, 7 runs (12 atoms, 192 k-points, bands at 84 k-points): 66 s to 2.6 min each on 16 vCPUs (Intel Xeon), summing to 13 min.", "BoltzTraP2, band interpolation and Boltzmann transport, 4 runs (12 atoms, 6 bands): from 15 s to 31 s (both of those: 951 irreducible k-points) on 4 vCPUs (Intel Xeon), summing to 95 s.", "BoltzTraP2, band interpolation and search for valleys (12 atoms, 6 bands, 369 irreducible k-points): 8 s on 4 vCPUs (Intel Xeon).", "Together these used 13 vCPU-hours."]}}